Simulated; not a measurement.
{"formula": "K2HgCl2F2", "space_group": "Pbam", "property": "electric field gradients and quadrupole couplings", "method": {"name": "r²SCAN", "program": "dft", "known_error": "These runs use's own PAW data, which differ from the ground state's."}, "notes": ["The gradients are for atoms at rest. Vzz is the tensor's principal value of largest size. A coupling is the size of eQVzz/h, for the isotope's tabulated quadrupole moment Q (Stone, IAEA, INDC(NDS)-0833, 2021).", "Spin–orbit coupling is left out, which can move the gradients at and beside Hg. In our tests it moved some heavy elements' by next to nothing, and Bi's in Bi₂Se₃ by over half.", "We haven't compared a gradient at Hg with measurement, so the known error doesn't cover it.", "The remaining notes are on the crystal's structure and ground state.", "The gap of a halide in r²SCAN is typically 25 to 35% too narrow, by our tests."], "caution": "The crystal's structure or ground state is in some doubt; see the notes after the results.", "values": {"sites": {"K": {"Vzz_1e21_V_per_m2": -1.09, "asymmetry": 0.72, "isotope": "39K", "quadrupole_coupling_size_MHz": 1.59, "highest_NQR_line_MHz": 0.861}, "Hg": {"Vzz_1e21_V_per_m2": -1.88, "asymmetry": 0.1, "Vzz_axis": "towards a neighbouring F", "isotope": "201Hg", "quadrupole_coupling_size_MHz": 17.6, "highest_NQR_line_MHz": 8.83}, "Cl": {"Vzz_1e21_V_per_m2": -8.1, "asymmetry": 0.09, "isotope": "35Cl", "quadrupole_coupling_size_MHz": 16.0, "highest_NQR_line_MHz": 8.01}, "F": {"Vzz_1e21_V_per_m2": 5.95, "asymmetry": 0.0}}}, "structure": {"cell": {"a": 7.023, "b": 11.944, "c": 3.78}, "sites": [["K", "4g", 0.1202, 0.2915, 0], ["Hg", "2b", 0, 0, 0.5], ["Cl", "4g", 0.2448, 0.5445, 0], ["F", "4h", 0.0995, 0.8118, 0.5]], "relaxed_in": "r²SCAN", "starting_structure": "a calculated one, made by putting other elements into a structure from the Materials Project or the Crystallography Open Database and relaxing it with the learned potential PET-OMat"}, "ground_state": {"method": "r²SCAN", "program": "dft", "energy_above_hull_meV_per_atom": 6, "magnetic_order": "none"}, "notes_on_the_results": {"notes": ["Among the atoms of Hg, Vzz lies along 2 different directions.", "The remaining notes are on the crystal's structure and ground state.", "The crystal lies 6 meV per atom above another structure of this formula, one from Alexandria in space group I4/mmm."]}, "run_times": {"this_property": ["r²SCAN single point with electric field gradients (14 atoms, 120 k-points): 62 s on 4 vCPUs (Intel Xeon)."]}}